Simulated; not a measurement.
{"formula": "Sc3Ga4Ge2", "space_group": "P-62m", "property": "optical response and colour of a metal", "method": {"name": "r²SCAN", "program": "dft", "known_error": "In our tests on 21 metals, its reflectance near 633 nm missed the measured one by 4 percentage points in the median, but by 19 to 28 in copper, TiN and AuAl₂, and in an earlier test by 38 in VN."}, "notes": ["The spectrum is that of independent particles, without local fields or spin–orbit coupling. The free electrons' damping isn't calculated, but taken as 0.1 eV. The transitions between bands are smeared by 0.1 eV, and their lifetimes, which would smooth peaks and dips, are left out.", "A reflectance is a flat surface's at normal incidence, and the colour is that of its mirror reflection in daylight. They and ε are means over polarisations. The film is free-standing and has that mean ε, and the sunlight is AM1.5G. The sphere is far smaller than the wavelength, and a value for a range is a mean over photon energy. The dip is the lowest clear local minimum from 390 to 750 nm, and its place is only rough.", "The lowest plasmon is taken as the first energy at which ε₁ rises through zero with an ε₂ under 2, or under 5 if that zero is sharp. The strongest peak of energy loss can lie far higher. Over 8 eV ε₁ often grazes zero, so the plasmon can be many eV wide, and another zero could have counted. Its energy hasn't been tested against measurement."], "structure": {"cell": {"a": 6.891, "c": 3.903}, "sites": [["Sc", "3f", 0.3887, 0, 0], ["Ga", "1a", 0, 0, 0], ["Ga", "3g", 0.7365, 0, 0.5], ["Ge", "2d", "1/3", "2/3", 0.5]], "relaxed_in": "r²SCAN", "starting_structure": "a calculated one from the Alexandria database"}, "values": {"unscreened_plasma_energy_of_free_electrons_eV": 2.89, "least_unscreened_plasma_energy_over_polarisations_eV": 2.49, "polarisation_of_plasmon_and_onset": "across c", "lowest_plasmon_eV": 15.18, "interband_onset_eV": null, "reflectance_percent": {"450 nm": 53, "550 nm": 58, "633 nm": 58, "650 nm": 59}, "permittivity_at_633_nm": {"ε1": -0.42, "ε2": 26}, "dip_in_reflectance": {"wavelength_nm": 480, "reflectance_percent": 51}, "interband_ε2": {"0.5 eV": 37, "0.75 eV": 46, "1 eV": 48, "1.25 eV": 44, "1.5 eV": 44, "2 eV": 25, "3 eV": 23, "5 eV": 7.9}, "plasmonic_quality_−ε1/ε2_at_633_nm": 0.02, "colour_CIELAB": {"L*": 80, "a*": 0, "b*": 3, "C*": 3}, "sunlight_absorbed_by_an_opaque_piece_percent": 40, "daylight_through_a_10_nm_film_percent": 18, "width_of_hyperbolic_range_eV": 0.0, "absorption_of_a_small_sphere_in_water_um2_per_um3": {"400 to 700 nm": 11, "700 to 1350 nm": 3.3}, "mean_interband_ε2_from_800_to_2500_nm": 44}, "ground_state": {"method": "r²SCAN", "program": "dft", "energy_above_hull_meV_per_atom": 84, "magnetic_order": "none"}, "notes_on_the_results": {"notes": ["The free electrons' plasma energy is 2.89 eV (3.1 across c and 2.5 along c). The plasmon is given for light polarised across c, where the crystal conducts best. That polarisation's ε₁ first rises through zero at 0.41 eV, but with an ε₂ of 48 that is too damped to count as a plasmon. The lowest zero that is sharp, or has little loss, is the plasmon at 15.18 eV.", "Up to 8 eV, the mean ε₂ of the transitions between bands has a local peak of 48 at 1.0 eV. For light polarised across c, the ε₂ of the transitions between bands is already over 1 at 0.3 eV, the lowest energy that is looked at, so no onset is given. A clear window, in which it stays under 1 just above the plasmon, is looked for only where the plasmon lies under 5 eV.", "At 633 nm, depending on the polarisation, it reflects 59% across c and 54% along c, a contrast of 5 points.", "The absorption of a small sphere of it in water has no strong, clear peak between 0.5 and 5 eV, but rises to 61 μm² per μm³ by 5 eV. The sphere's plasmon needs ε₁ near −3.5 and a small ε₂.", "From 2.80 eV to 3.15 eV, ε₁ is negative for one polarisation and positive for another, and that is the widest of several such stretches. But to count as hyperbolic it has to be larger in size than ε₂ in both, and no such range is 0.05 eV wide. Within that stretch it comes nearest at 3.04 eV, where ε is −2.6 + 25i across c and 2.0 + 19i along c."]}, "run_times": {"this_property": ["r²SCAN single point with independent-particle optics (9 atoms, 539 k-points, 120 bands, k·p interpolation between the k-points): 61 s on 4 vCPUs (AMD EPYC)."]}}